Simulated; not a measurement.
{"step": "SiHI* → SiH* + I*", "face": "IrSi(011)", "about": "Part of a network of reactions for the thermal atomic layer deposition of IrSi on itself. The slab was cut from the crystal at rev-vdW-DF2's lattice (a = 5.556, b = 3.295, c = 6.265 Å), and is 7.4 Å thick, with its lowest 50% of atoms held and Si outermost. In rev-vdW-DF2 it had the lowest surface energy, by only 1 to 3%, of 38 endings of 9 low-index faces that aren't polar, each in its smallest cell, at chemical potentials midway between those of the film's equilibria with its two neighbouring solids. In rev-vdW-DF2's tests of this slab with Cl, CO and an adatom, a finer k-mesh than the energies' moved an energy of adsorption by up to 0.03 eV (1.6%), and more held layers by 0.07 eV (4.1%), where the percentages are of those energies' mean size.", "method": "Plane-wave PAW DFT in our DFT code. rev-vdW-DF2 made the structures and vibrations, from starts that learned potentials proposed, and r²SCAN+rVV10, optB88-vdW and RPBE are single points on those structures. optB88-vdW is close kin to rev-vdW-DF2, so their agreement shows little, and RPBE has no dispersion, so it binds large fragments too weakly. A star marks what is adsorbed. Each fragment is alone in its cell on a clean face, where a film that grows is crowded and rough. Energies are electronic, with no zero-point energy unless they say so. The slab is Ir48Si48, with its lowest 48 atoms held, in a cell of 1.57 nm² by 22.5 Å, with a dipole correction. Its k-mesh is 2×2 shifted for structures and 2×2 shifted for energies, which are extrapolated from a Gaussian smearing of 0.2 eV. Each energy had a search for lower electronic states. rev-vdW-DF2's also tested for a magnet, and the other methods have spin only where it found one. Wavenumbers are with the slab held still, so by the reduced mass the stretch of a bond to one of its atoms is too low, by up to about half where that atom is much the lighter. Reactants and products are each at their lowest found, and apart, from runs that aren't among those timed here. Atoms count as bonded within 1.22 times the sum of their covalent radii plus 0.1 Å, and hollows of different stacking aren't told apart.", "search": "The learned potential PET-MAD began 18 scans and 40 guesses with the bonds half made, and refined the lowest, which it also tried at 24 other places. Another learned potential climbed from 32 copies of the lowest tops. DFT tried 2 of the lowest paths, and a lower one may exist. Moves between sites and conformers are taken to be faster than the step. One calculator jumped between all these structures, which is the likely cause of any warning on its trajectory's energy.", "known_errors": ["Against 15 barriers of small molecules on Ru, Rh, Ir and NiAl, derived from measurements (three are those of functionals that match molecular beams, one of them RPBE), the mean absolute error was 0.41 eV (46% of the mean size) in rev-vdW-DF2, 0.50 (55%) in r²SCAN+rVV10, 0.35 (39%) in optB88-vdW and 0.16 (18%) in RPBE. On average rev-vdW-DF2 put the 7 from the gas 0.56 eV (77%) too low, the 5 splittings on the surface 0.29 eV (31%) too low and the 3 recombinations 0.28 eV (22%) too high. In rev-vdW-DF2, 29 differences between them of over 0.2 eV (0.87 on average) were 58% off, and 86% had the right sign. So rev-vdW-DF2 missed our pass mark (0.2 eV and 25%, with differences under 50% off and 85% right in sign). RPBE met it. Trends between faces are barely tested. No measured case had a halogen, a precursor or a large ligand, or was on Mo or a silicide.", "A random 162 steps were searched again on PET-MAD alone, about three times as hard and from another seed. In rev-vdW-DF2 its top was over 0.1 eV lower (about 14% of a typical barrier) in 24, and that much higher in 11. Only 10 of the lower ones were converged saddles that lead to the products, and those were at most 0.5 eV lower.", "As a test of the program alone, VASP made r²SCAN+rVV10 single points on the same structures for 1099 steps of smaller fragments without spin. Its barriers differed from our DFT code's by a mean 0.004 eV (0.6% of their mean size), and by at most 0.03."], "outcome": "The top is a saddle that was converged on DFT's forces, with a negative curvature along its mode. DFT relaxations from its two sides gave the structures before and after it. Those could stop at 0.05 eV/Å, so either may be a shelf and no true minimum.", "top_above_the_reactants_eV": {"rev-vdW-DF2": 0.41, "r²SCAN+rVV10": 0.44, "optB88-vdW": 0.45, "RPBE": 0.41, "range": "0.04 eV, 9% of their mean size (0.04 eV without RPBE)"}, "reaction_energy_eV": {"rev-vdW-DF2": 0.1, "r²SCAN+rVV10": 0.09, "optB88-vdW": 0.09, "RPBE": -0.09, "range": "0.19 eV, of values near zero (0.01 eV without RPBE)", "signs": "differ, but only by RPBE's"}, "rates": {"about": "By transition-state theory, at kT/h over the highest in free energy of the top and the two sides, with no tunnelling, diffusion or count of equivalent paths. Where two fragments meet, a constant is per site, and is to be multiplied by both coverages. The adsorbate's atoms vibrate harmonically on a rigid slab, with imaginary modes and those under 50 cm⁻¹ raised to that, which understates the entropy of what is loosely bound.", "°C": [200, 300, 400], "forward": {"rev-vdW-DF2_zero_point_change_to_the_top_eV": -0.03, "rev-vdW-DF2_prefactor_over_the_top_at_300_°C_per_s": "5.5e+12", "log10_rate_constant_per_s": {"rev-vdW-DF2": [8.7, 9.4, 9.9], "r²SCAN+rVV10": [8.3, 9.1, 9.7], "optB88-vdW": [8.3, 9.1, 9.6], "RPBE": [8.7, 9.4, 9.9], "range": [0.4, 0.3, 0.3], "range_without_RPBE": [0.4, 0.3, 0.3]}}, "backward": {"rev-vdW-DF2_zero_point_change_to_the_top_eV": -0.01, "rev-vdW-DF2_prefactor_over_the_top_at_300_°C_per_s": "4.7e+12", "log10_rate_constant_per_s": {"rev-vdW-DF2": [9.4, 10.0, 10.4], "r²SCAN+rVV10": [9.1, 9.8, 10.2], "optB88-vdW": [9.0, 9.6, 10.1], "RPBE": [7.4, 8.4, 9.0], "range": [2.0, 1.6, 1.4], "range_without_RPBE": [0.4, 0.4, 0.3]}}}, "in_rev-vdW-DF2": {"apart": {"SiHI*": "Si to 2 Ir; I to 1 Si", "I*": "I to 1 Si", "SiH*": "Si to 4 Ir and 2 Si"}, "along_the_path": {"before": {"eV_against_the_top_on_the_structures_mesh": -0.41, "parting_Si1–I3_Å": 2.64, "bonded": "Si to 2 Ir; I to 1 Si"}, "top": {"eV_against_the_top_on_the_structures_mesh": 0.0, "parting_Si1–I3_Å": 3.32, "bonded": "Si to 2 Ir and 1 Si; I to 1 Si"}, "after": {"eV_against_the_top_on_the_structures_mesh": -0.36, "parting_Si1–I3_Å": 4.29, "bonded": "Si to 3 Ir and 2 Si; I to 1 Si"}}, "at_the_top": {"bonds_to_the_slab_Å": {"Si1–Ir(s)": [2.29, 2.35], "Si1–Si(s)": [2.82], "I3–Si(s)": [2.56]}, "own_bonds_Å": {"Si1–H2": 1.49}, "bader_charge_e": 0.53, "bader_charges_e": {"Si1": 1.57, "H2": -0.6, "I3": -0.44}, "work_function_eV": {"clean": 4.95, "with_it": 4.92}, "d_band_centre_of_the_bonded_atoms_when_clean_eV": -2.1, "largest_move_of_a_slab_atom_Å": 0.17, "wavenumbers_cm-1": "159i 31 37 125 259 372 402 511 2143", "structure_Å": "Si1 0.00 0.00 0.96; H2 0.39 0.52 2.30; I3 -2.64 -1.12 2.65; Si(s) 1.00 0.53 -1.62; Ir(s) -1.33 0.14 -0.89; Ir(s) 0.72 -1.74 -0.45; Si(s) -3.24 -1.02 0.16"}}, "run_times": ["a search for a fragment's poses with the learned potential PET-MAD (99 atoms): 186 s on 16 vCPUs (AMD EPYC).", "a search for a step's saddles with the learned potential PET-MAD (99 atoms): 736 s on 16 vCPUs (AMD EPYC).", "rev-vdW-DF2 search for a saddle and its ends in our DFT code, with the learned potential PET-MAD choosing the steps (99 atoms): 752 s on 16 vCPUs (AMD EPYC).", "rev-vdW-DF2 relaxation of a slab in our DFT code (96 atoms): 55 s on 16 vCPUs (AMD EPYC).", "rev-vdW-DF2 single point on a slab in our DFT code, with a search for lower electronic states, 3 runs (96 to 99 atoms): 24 to 241 s each on 16 vCPUs (AMD EPYC).", "r²SCAN+rVV10 single point on a slab in our DFT code, with a search for lower electronic states, 2 runs (96 to 99 atoms): 113 to 126 s each on 16 vCPUs (AMD EPYC).", "optB88-vdW single point on a slab in our DFT code, with a search for lower electronic states, 2 runs (96 to 99 atoms): 24 to 51 s each on 16 vCPUs (AMD EPYC).", "RPBE single point on a slab in our DFT code, with a search for lower electronic states, 2 runs (96 to 99 atoms): 22 to 79 s each on 16 vCPUs (AMD EPYC, Intel Xeon).", "searches for saddles and their ends with a learned potential, and not DFT (99 atoms): 20 s on one shared H100.", "rev-vdW-DF2 force constants of an adsorbate by finite differences in our DFT code (99 atoms): 401 s on 16 vCPUs (Intel Xeon)."]}